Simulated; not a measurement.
{"formula": "MgS2O7", "space_group": "P-1", "property": "point defect", "of": {"defect": "Sc on Mg's site", "site": ["Mg", "1a", 0, 0, 0]}, "method": {"name": "r²SCAN supercell at one k-point, searched from several starting structures in PBEsol, corrected for its size, and set against HSE06's band edges", "program": "VASP 6.6.1, with our DFT code for the band edges and the permittivity, and pydefect 0.10.1 for the correction"}, "notes": ["Only the nearest neighbours are listed, so longer bonds may be left out.", "The remaining notes are on the crystal's structure and ground state.", "The gap in r²SCAN is typically 20 to 30% too narrow, by our tests."], "caution": "Some of these results are doubtful; see the notes after them.", "values": {"stable_charges": null, "transition_levels": null, "formation_energy_with_fermi_level_at_valence_band_top_eV": null, "formation_energy_with_fermi_level_in_mid_gap_eV": null}, "structure": {"cell": {"a": 4.912, "b": 6.978, "c": 8.241, "alpha": 92.39, "beta": 94.72, "gamma": 105.92}, "sites": [["Mg", "1a", 0, 0, 0], ["Mg", "1h", 0.5, 0.5, 0.5], ["S", "2i", 0.0032, 0.6427, 0.2661], ["S", "2i", 0.3689, 0.7506, 0.811], ["O", "2i", 0.0885, 0.8072, 0.1643], ["O", "2i", 0.1597, 0.3208, 0.6034], ["O", "2i", 0.159, 0.8596, 0.8199], ["O", "2i", 0.2175, 0.5245, 0.8624], ["O", "2i", 0.2308, 0.5571, 0.3155], ["O", "2i", 0.3969, 0.1894, 0.0633], ["O", "2i", 0.4464, 0.7294, 0.6469]], "relaxed_in": "r²SCAN", "starting_structure": "a calculated one from the Materials Project"}, "ground_state": {"method": "r²SCAN", "program": "our DFT code", "energy_above_hull_meV_per_atom": 0, "magnetic_order": "none"}, "notes_on_the_results": {"notes": ["Charges from +1 to −3 were calculated, in a supercell of 60 atoms whose images lie 9.6 Å apart. There, at one mean-value k-point, away from Γ, VASP relaxed 19 defect structures with PBEsol, and then, with r²SCAN, the best at each charge that the defect held. A relaxation stops, often at its first step in the second functional, once it is predicted to gain under 4 meV more in the first or 8 meV in the second, and that gain is counted. One that runs out of steps may have up to 50 meV left. The size correction (after Kumagai and Oba) uses a static permittivity of 3.8 to 5.1 by axis. Of two sites it is on the one that is lowest at a charge of +1, by 0.13 eV in PBEsol. Its other charges were started only there, and on another site its levels may differ.", "The band edges are HSE06's, by our DFT code, 7.9 eV apart. Aligned by the mean electrostatic potential, HSE06's valence-band top lies 0.87 eV below r²SCAN's, and its conduction-band bottom 0.44 eV above r²SCAN's, whose gap is 6.55 eV with the supercell's settings. Unless it is said below, a deep level stays put while those edges move, so its depth changes by that edge's shift.", "The defect's levels aren't settled, since at a charge of −1, −2 and −3 the whole cell rearranged. Started from the same rearrangement, the perfect supercell gains nothing that matters in PBEsol, so the rearrangement is the defect's own, and reaches too far for this cell.", "The study goes on without counting those runs of the defect, so none of the numbers below is settled. That leaves no calculated state at a charge of −2 and −3, though one there may be stable. It may lie far lower, so any formation energy below may be far too high, and any charge beyond those that were calculated is a guess. As the Fermi level rises through the gap, the defect's charge goes from +1 to −1. (+1/−1) lies 4.60 eV above the valence-band top and 3.26 eV below the conduction-band bottom. It takes more than one electron at once (negative U), and there the charge 0 lies 0.32 eV higher. A missing state could only deepen the donor level.", "At a charge of +1, it has 6 O at 2.08 Å, where Mg had 6 O at 2.05 Å. At a charge of −1, it has 6 O at 1.92 to 2.21 Å, where Mg had 6 O at 2.05 Å, and 3 O atoms have moved 0.7 to 0.9 Å off their sites.", "Formation energy, not settled: 1.66 eV with the Fermi level in mid-gap (−2.27 eV at the valence-band top and −0.94 eV at the conduction-band bottom), under the conditions of growth that favour the defect most, with chemical potentials, counted from the elements at 0 K, of −10.36 eV for Sc and −7.63 eV for Mg, in equilibrium with solid SO₂ from the Materials Project and solid Sc₂(SO₄)₃ from the Materials Project. Where the energy is below zero, the defect would form until it had moved the Fermi level.", "At a charge of −1 the defect can capture a hole from the valence-band top, which frees 4.28 eV. Its luminescence isn't settled, since its levels aren't, so these numbers are only for information. The atoms then move, by 5.1 amu^½ Å in mass-weighted distance, and give 1.64 eV to phonons, so the emission peaks at 2.64 eV. Of that relaxation, 0.34 eV is the correction for the cell's size, mostly for the ions' polarisation beyond it. The motion and its forces are only those within the cell. By the forces that set off that motion, the phonons' mean energy is 70 meV, and so the Huang–Rhys factor is 23. That makes the band 0.80 eV wide at half its height in the cold, and 0.85 eV at 300 K. The two states' parabolas cross 1.1 eV up, which is the classical barrier to capture without light. Any error in HSE06's gap passes into these energies. This capture is at the level (0/−1), 4.28 eV above the valence-band top and 3.58 eV below the conduction-band bottom. That isn't among the levels above, since the state at a charge of 0 misses being stable by 0.32 eV where it comes nearest. In that state, with one unpaired electron and 88% of the atoms' spin on one S and three O, it has 6 O at 1.98 to 2.12 Å, where Mg had 6 O at 2.05 Å.", "At a charge of −1, −2 and −3 at least one starting structure didn't settle, or rearranged the whole cell, and is left out. Where Sc has a partly filled d or f shell, its levels are less sure, since r²SCAN misplaces such a shell.", "These further numbers aren't settled. States at a charge of −1, −2 and −3 aren't counted, since the whole cell rearranged. If they are counted, then by r²SCAN's own states, at +1, 0, −1, −2 and −3, (+1/−1) lies 3.73 eV below the conduction-band bottom, (−1/−3) lies 3.14 eV below the conduction-band bottom and the uncounted state at a charge of −2 misses being stable by 1.30 eV."], "on_the_method": {"known_error": "Twenty donors' levels were 0.15 eV from measured ones on average, but the seven deeper than 0.1 eV were 0.4 off and the worst 1.4; formation energies were 0.5 eV off for Schottky and Frenkel pairs, nearly all in halides, and a like calculation of neutral oxygen vacancies was 0.8 eV off."}}, "run_times": {"this_property": ["Our DFT code, r²SCAN single point (20 atoms, 40 k-points): 12 s on 4 vCPUs (Intel Xeon 6975P-C).", "Our DFT code, HSE06 single point (20 atoms, 24 k-points): 55 s on 16 vCPUs (Intel Xeon).", "Our DFT code, r²SCAN single point with band energies (20 atoms, 72 k-points, bands at 4 k-points): 14 s on 4 vCPUs (AMD EPYC 9R45).", "Our DFT code, r²SCAN DFPT Γ-point phonons, permittivity and Born charges with their ground state (20 atoms, 40 k-points, further k-points of its own for the field's response): 4 s on one H100 GPU.", "pydefect, finite-size charge corrections, 23 runs: 1 to 3 s each on 4 vCPUs, summing to 47 s.", "Its runs, timed or not, include those on the perfect crystal, and any on an element, but not those behind its hull of competing phases."]}}